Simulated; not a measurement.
{"formula": "La3MgAlS7", "space_group": "P6_3", "property": "point defect", "of": {"defect": "S vacancy", "site": ["S", "6c", 0.1031, 0.5833, 0.2743]}, "method": {"name": "HSE06 supercell at one k-point, with the atoms held where r²SCAN left them after a search in PBEsol, and corrected for its size", "program": "VASP 6.6.1, with our DFT code for the band gap and the permittivities, and pydefect 0.10.1 for the correction", "known_error": "Seven anion vacancies' levels were 0.5 eV from measured ones on average."}, "notes": ["Only the nearest neighbours are listed, so longer bonds may be left out.", "The remaining notes are on the crystal's structure and ground state.", "The gap in r²SCAN is typically 20 to 30% too narrow, by our tests."], "caution": "Some of these results are doubtful; see the notes after them.", "values": {"host_band_gap_eV": 3.37, "stable_charges": [2, 0, -1], "transition_levels": [{"charges": "+2/0", "above_valence_band_eV": 2.25, "below_conduction_band_eV": 1.12}, {"charges": "0/-1", "above_valence_band_eV": 3.36, "below_conduction_band_eV": 0.01}]}, "structure": {"cell": {"a": 10.251, "c": 6.116}, "sites": [["La", "6c", 0.1396, 0.376, 0], ["Mg", "2a", 0, 0, 0.2909], ["Al", "2b", "1/3", "2/3", 0.4201], ["S", "2b", "1/3", "2/3", 0.7834], ["S", "6c", 0.0886, 0.234, 0.5473], ["S", "6c", 0.1031, 0.5833, 0.2743]], "relaxed_in": "r²SCAN", "starting_structure": "a calculated one from the Materials Project"}, "ground_state": {"method": "r²SCAN", "program": "our DFT code", "energy_above_hull_meV_per_atom": 0, "magnetic_order": "none"}, "notes_on_the_results": {"notes": ["Charges from +2 to −2 were calculated, in a supercell of 48 atoms whose images lie 10.3 Å apart. There, at one mean-value k-point, away from Γ, VASP relaxed eleven defect structures with PBEsol, and then, with r²SCAN, the best at each charge that the defect held. A relaxation stops, often at its first step in the second functional, once it is predicted to gain under 4 meV more in the first or 8 meV in the second, and that gain is counted. One that runs out of steps may have up to 50 meV left. The size correction (after Kumagai and Oba) uses a static permittivity of 15.4 to 20.0 by axis. Of three sites it is on the one that is lowest at a charge of +2, by 0.71 and 1.21 eV in PBEsol. Its other charges were started only there, and on another site its levels may differ.", "VASP then ran HSE06 on four of the defect's structures and on the perfect cell, with the atoms held. Those are the states that were stable in r²SCAN or might become so, and the hybrid hasn't tested any other charge. The valence-band top is the perfect cell's highest level, moved by r²SCAN's step from its k-point to the true top, and the gap of 3.4 eV is HSE06's by our DFT code.", "As the Fermi level rises through the gap, the defect's charge goes from +2 to 0, then −1. (+2/0) lies 2.25 eV above the valence-band top and 1.12 eV below the conduction-band bottom. It takes more than one electron at once (negative U), and there the charge +1 lies 0.25 eV higher. (0/−1) lies 3.36 eV above the valence-band top and 0.01 eV below the conduction-band bottom.", "Counting from the valence-band top, the study from r²SCAN's energies, in the same gap, has (+2/0) at 2.22 eV; (0/−1) at 3.30 eV.", "At a charge of +2, one Al atom nearby moves 1.2 Å away from the site, and then has 4 S at 2.19 to 2.41 Å. At a charge of 0, its nearest Al (at first 2.25 Å away) moves about 0.35 Å inwards. At a charge of −1, with one unpaired electron and 76% of the atoms' spin on two La, its nearest Al (at first 2.25 Å away) moves about 0.35 Å inwards.", "Much of the conduction-band bottom lies on La, whose 4f levels r²SCAN misplaces, so the defect's levels are less sure than usual.", "The level (0/−1) lies so near the conduction-band bottom that the charge −1 may not be stable. HSE06 often makes so wide a gap too narrow, by a few tenths of an eV or, in the widest, by over 2 eV, so levels may lie further from one edge or both than is given, and one just inside the true gap may be missed."]}, "run_times": {"this_property": ["Our DFT code, r²SCAN single point (24 atoms, 36 k-points): 25 s on 4 vCPUs (Intel Xeon).", "Our DFT code, HSE06 single point with band energies (24 atoms, 36 k-points, bands at 1 k-point): 2.5 min on 32 vCPUs (Intel Xeon).", "Our DFT code, r²SCAN single point with band energies (24 atoms, 45 k-points, bands at 4 k-points): 27 s on 4 vCPUs (Intel Xeon).", "Our DFT code, r²SCAN DFPT Γ-point phonons, permittivity and Born charges with their ground state (24 atoms, 36 k-points, further k-points of its own for the field's response): 2.2 min on 16 vCPUs (AMD EPYC).", "pydefect, finite-size charge corrections, 15 runs: 2 to 3 s each on 4 vCPUs (AMD EPYC), summing to 33 s.", "Its runs, timed or not, include those on the perfect crystal, and the semilocal search for the defect's structures."]}}